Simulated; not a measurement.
{"formula": "Mn2FeGa3", "space_group": "Cmce", "property": "Bader charges", "method": {"name": "r²SCAN, with Bader's analysis of the density", "program": "our DFT code", "known_error": "In our tests on over 100 crystals, our DFT code's and VASP's mean charges of an element differed by 0.01 e in the median, and by about 0.3 e at most, in perchlorates, where our DFT code's match a calculation with all the electrons."}, "notes": ["A Bader charge is not an oxidation state: in a salt it's usually smaller, and in an alloy it also counts how the atoms share the space.", "Our own script averages the atoms' charges, and gives any maximum of the density on a bond between two like atoms of a non-metal or metalloid to those atoms.", "Electrons between the atoms, as in an electride, count as an atom's unless the density has a maximum there.", "The remaining notes are on the crystal's structure and ground state.", "r²SCAN puts the magnetic metals Cr, Fe and Co too low in energy beside many of their compounds, so one that has been made can seem unstable, most of all where that element is among its competing phases.", "r²SCAN can give a metal moments that are too large, or that the real one lacks, and can choose the wrong order.", "r²SCAN's large moments on Mn made several metals' volumes over 5% too large in our tests."], "values": {"mean_charges_e": {"Mn": 0.34, "Fe": 0.07, "Ga": -0.25}, "mean_basin_volumes_Å3": {"Mn": 12.3, "Fe": 12.8, "Ga": 14.9}}, "structure": {"cell": {"a": 7.385, "b": 7.688, "c": 11.566}, "sites": [["Mn", "8f", 0, 0.1235, 0.2496], ["Mn", "8f", 0, 0.1298, 0.919], ["Fe", "8f", 0, 0.1214, 0.5811], ["Ga", "8e", 0.25, 0.3739, 0.25], ["Ga", "16g", 0.2495, 0.1239, 0.0833]], "relaxed_in": "r²SCAN", "starting_structure": "a calculated one from the Alexandria database"}, "ground_state": {"method": "r²SCAN", "program": "our DFT code", "energy_above_hull_meV_per_atom": 6, "magnetic_order": "antiferromagnetic"}, "run_times": {"this_property": ["Our DFT code, r²SCAN single point with Bader charges (48 atoms, 150 k-points, spin-polarised): 3.2 min on 16 vCPUs (AMD EPYC)."]}}